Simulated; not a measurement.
{"material": "amorphous SiO₂/largely crystalline HfO₂ with an oxide layer of 75% Ta and 25% Mg", "family": "dipole layers between amorphous silica and largely crystalline hafnia", "design": {"dopant": "Mg", "codopant": "Ta", "share": 75}, "added_cations_1e14_per_cm2": {"Mg": 1.81, "Ta": 5.44}, "method": "Learned potentials made this structure. NEP89 quenched the two films, and PET-MAD relaxed them, and then, with every mass set to 25 u, melted the middle of the stack at 5000 K, held it at 3200 K for 4.5 ps, cooled it to 1400 K in 9 ps and then to 100 K, and relaxed it. r²SCAN at 500 eV (PAW, Γ point, dipole correction) then relaxed it for up to 12 steps, towards 0.12 eV/Å. Atoms tagged 0 stayed where the potentials put them, and those tagged 2 moved as one body. The undoped stacks' and crystalline oxides' values were calculated beforehand in the DFT code, with the same PAW files. A threshold shift is the vacuum step of a blank, which is the same stack with a layer of HfO₂, less this stack's.", "check_against_measurements": "This method missed its check: for six elements, differences between mean shifts were 0.32 V off, where 0.25 was allowed and predicting no change gives 0.44. That supports a large change's direction, and not its size. The other quantities are unchecked.", "limits": "There is no silicon channel, gate metal or fixed charge, and the layer was put at the interface by hand. The potentials have no explicit long-range electrostatics. PET-MAD's energies favour large dipoles more than r²SCAN's do, so it probably exaggerates differences between layers. The slab's free faces can set its gap. The melt's height is fixed by an assumed volume for each oxide, which the added thickness mostly repeats.", "note": "This is one small glass. Its step scatters from glass to glass by 0.6 to 1.2 V, depending on the layer, so only the mean of many is a prediction. A state's shares are as the DFT code divides it among the atoms, and another division would give other shares.", "zero_of_the_shifts": "The blank only adds HfO₂ to HfO₂, which should shift nothing, yet its vacuum step lies 0.26 ± 0.05 V from that of the stack with no layer, for an unknown cause. So the zero of these shifts is unsure by about that much, and those from the blank were mostly more negative than the measured ones. This layer's mean shift is negative from the blank and positive from the stack with no layer, so the calculation doesn't show which way it moves a threshold.", "threshold_shift_of_all_cells_V": {"mean": -0.148, "standard_error": 0.067, "cells": 127, "mean_from_the_stack_with_no_layer": 0.116}, "r2SCAN": {"vacuum_step_hafnia_less_silica_eV": -2.505, "slab_gap_eV": 3.013, "highest_filled_state_shares": {"O": 0.94, "Si": 0.04, "Hf": 0.01, "Mg": 0.01, "Ta": 0.0}, "lowest_empty_state_shares": {"O": 0.38, "Si": 0.0, "Hf": 0.24, "Mg": 0.0, "Ta": 0.38}, "threshold_shift_V": 1.228, "largest_force_left_eV_per_angstrom": 0.245, "dopants": {"Mg": {"effective_coordination_number": 3.61, "oxygen_bond_angstrom": 2.032, "share_of_its_oxygens_on_Si": 0.29, "share_of_its_oxygens_on_Hf": 0.43}, "Ta": {"effective_coordination_number": 4.49, "oxygen_bond_angstrom": 1.912, "share_of_its_oxygens_on_Si": 0.12, "share_of_its_oxygens_on_Hf": 0.64}}, "Si_O_Si_bridges": 45, "oxygens_on_one_Si": 6, "O_O_bonds": 0}, "structure_from_the_learned_potentials": {"cell_angstrom": [10.5, 10.5, 30.0], "elements": "O O O O O O Si O Si Si Si O O O O O Si Si Si O O O O O O Si Si Si O O O Si O O O O Si O O O O Si O O O O Si Si O O Si Si O O Si O O O O O Si Si Si Si O O O Si O O O Si O O Hf O O Hf Hf Hf O O O Hf O O O O Hf O O O Hf O O Hf O O O O Hf O Hf O O Hf O O O O O O Hf Hf Hf O Hf Hf O O O Hf Hf O Hf O O O Hf O Hf O O O O O O O O Hf Hf O O Hf Mg O O O O O Ta O O O Ta O Ta Mg O O Ta O O O Ta O O O Ta", "tags": "0100011001001011101011011001110111101000011011110111000011000001101010102222111211211221221221212221112212222111221111111222111212112121212222111111111111111111111111111", "positions_angstrom": [[2.609, 7.785, 8.536], [6.753, 5.639, 11.934], [5.663, 5.964, 8.753], [4.306, 8.141, 6.588], [8.296, 1.01, 6.425], [9.381, 10.298, 10.874], [8.47, 2.264, 12.87], [8.242, 5.737, 7.748], [5.286, 4.387, 8.687], [0.06, 5.769, 11.292], [10.488, 8.053, 6.702], [6.395, 3.799, 7.678], [3.035, 3.031, 12.229], [2.153, 3.563, 5.968], [5.655, 3.91, 10.172], [1.166, 9.681, 9.867], [2.423, 4.504, 11.825], [8.825, 5.439, 6.262], [1.239, 8.084, 9.41], [3.838, 4.085, 8.025], [4.637, 1.388, 10.394], [3.215, 5.88, 12.318], [0.274, 1.742, 6.258], [7.928, 3.23, 11.618], [7.737, 8.46, 12.128], [6.728, 1.001, 6.755], [0.624, 3.317, 6.502], [3.623, 9.988, 13.69], [7.785, 7.017, 9.974], [10.03, 2.34, 13.091], [6.477, 1.127, 8.383], [5.609, 0.361, 9.533], [0.948, 4.927, 12.384], [3.65, 8.484, 13.015], [5.516, 3.067, 12.449], [6.797, 8.0, 7.772], [0.736, 3.532, 9.666], [1.538, 8.068, 6.184], [9.853, 0.628, 8.452], [2.889, 5.972, 6.513], [6.051, 10.086, 6.331], [2.707, 7.159, 13.288], [0.613, 1.939, 10.159], [4.785, 4.361, 5.608], [4.161, 0.715, 12.779], [2.145, 4.192, 10.224], [4.348, 2.054, 11.909], [0.034, 0.398, 9.888], [9.567, 6.902, 5.964], [10.129, 4.605, 10.221], [7.913, 10.03, 11.57], [7.814, 6.885, 11.581], [9.976, 4.324, 5.932], [4.895, 9.647, 8.652], [7.15, 6.618, 8.565], [6.222, 2.207, 5.771], [1.183, 7.73, 13.276], [0.95, 6.985, 10.58], [7.487, 4.775, 5.499], [0.604, 3.731, 8.056], [3.409, 4.463, 6.491], [5.507, 8.925, 7.334], [6.265, 3.812, 6.057], [6.515, 4.028, 11.564], [2.095, 10.367, 14.12], [0.049, 7.833, 8.354], [5.495, 9.698, 18.69], [2.859, 7.511, 6.952], [9.279, 6.386, 12.029], [9.984, 9.557, 6.353], [6.678, 10.198, 10.541], [9.77, 0.587, 6.845], [8.88, 3.527, 22.487], [1.887, 8.778, 22.494], [7.13, 10.191, 22.972], [3.63, 1.132, 24.501], [0.394, 2.091, 20.193], [0.34, 9.052, 14.6], [1.955, 3.386, 20.38], [5.382, 2.278, 24.075], [2.831, 2.557, 18.267], [8.303, 3.05, 16.656], [3.635, 8.823, 24.452], [7.14, 0.673, 19.205], [1.366, 8.52, 16.192], [1.883, 6.056, 22.684], [7.133, 6.382, 24.496], [6.871, 5.42, 17.067], [7.132, 4.941, 22.971], [1.882, 3.528, 22.49], [7.125, 4.604, 20.825], [5.385, 3.525, 22.488], [3.631, 10.19, 22.976], [7.281, 7.344, 20.448], [8.882, 8.776, 22.49], [7.012, 5.754, 19.058], [0.133, 6.382, 24.499], [5.38, 0.804, 22.687], [7.132, 1.133, 24.497], [8.823, 4.582, 18.932], [10.434, 5.752, 18.9], [8.94, 9.808, 18.849], [8.881, 2.279, 24.072], [3.633, 3.573, 24.446], [0.504, 5.918, 16.924], [1.884, 7.527, 24.076], [1.882, 0.805, 22.686], [0.131, 1.133, 24.499], [3.634, 6.38, 24.497], [3.652, 4.649, 20.873], [7.116, 9.867, 20.798], [3.57, 7.364, 20.642], [0.132, 10.192, 22.975], [3.632, 4.941, 22.971], [8.921, 8.52, 20.388], [0.118, 9.83, 20.861], [5.372, 3.165, 20.446], [3.718, 5.863, 19.182], [3.335, 5.211, 17.06], [0.05, 4.599, 20.843], [3.555, 2.093, 20.628], [5.383, 7.528, 24.072], [1.882, 2.278, 24.074], [0.131, 8.824, 24.45], [5.403, 8.434, 20.347], [3.724, 9.873, 20.705], [7.131, 2.083, 20.745], [8.882, 0.802, 22.684], [1.955, 8.63, 20.306], [5.38, 8.776, 22.488], [3.707, 0.723, 19.019], [5.476, 1.774, 18.926], [5.383, 6.053, 22.682], [7.077, 0.482, 16.867], [7.13, 8.824, 24.447], [0.158, 1.09, 17.296], [7.132, 3.575, 24.449], [1.792, 4.944, 19.108], [0.129, 3.575, 24.446], [0.132, 4.943, 22.972], [8.883, 7.528, 24.076], [8.883, 6.055, 22.685], [0.157, 7.414, 20.037], [8.869, 3.241, 20.422], [0.959, 1.634, 14.225], [9.213, 8.012, 15.334], [5.371, 7.03, 18.875], [2.316, 2.866, 15.363], [4.024, 0.426, 17.04], [2.524, 7.451, 18.344], [7.121, 3.935, 15.659], [4.825, 9.89, 14.834], [7.614, 2.861, 14.161], [7.841, 0.72, 12.672], [5.57, 9.939, 16.563], [8.645, 6.983, 18.083], [2.056, 6.845, 16.562], [8.952, 1.226, 16.194], [6.442, 8.186, 16.346], [8.811, 1.769, 18.989], [10.477, 0.594, 18.99], [10.022, 0.295, 14.847], [7.838, 5.623, 14.902], [5.302, 4.504, 18.959], [3.478, 3.347, 16.638], [5.275, 3.289, 15.998], [1.813, 10.224, 19.003], [2.915, 6.65, 14.853], [7.923, 7.014, 16.226]]}, "structure_after_r2SCAN": {"cell_angstrom": [10.5, 10.5, 30.0], "elements": "O O O O O O Si O Si Si Si O O O O O Si Si Si O O O O O O Si Si Si O O O Si O O O O Si O O O O Si O O O O Si Si O O Si Si O O Si O O O O O Si Si Si Si O O O Si O O O Si O O Hf O O Hf Hf Hf O O O Hf O O O O Hf O O O Hf O O Hf O O O O Hf O Hf O O Hf O O O O O O Hf Hf Hf O Hf Hf O O O Hf Hf O Hf O O O Hf O Hf O O O O O O O O Hf Hf O O Hf Mg O O O O O Ta O O O Ta O Ta Mg O O Ta O O O Ta O O O Ta", "tags": "0100011001001011101011011001110111101000011011110111000011000001101010102222111211211221221221212221112212222111221111111222111212112121212222111111111111111111111111111", "positions_angstrom": [[2.609, 7.785, 8.536], [6.909, 5.446, 11.933], [5.663, 5.964, 8.753], [4.306, 8.141, 6.588], [8.296, 1.01, 6.425], [9.402, 10.176, 10.816], [8.596, 2.077, 12.663], [8.242, 5.737, 7.748], [5.286, 4.387, 8.687], [0.172, 5.704, 11.302], [10.488, 8.053, 6.702], [6.395, 3.799, 7.678], [3.071, 2.797, 12.245], [2.153, 3.563, 5.968], [5.656, 3.859, 10.159], [1.196, 9.648, 9.865], [2.51, 4.296, 11.794], [8.825, 5.439, 6.262], [1.249, 8.056, 9.408], [3.838, 4.085, 8.025], [4.689, 1.272, 10.428], [3.397, 5.618, 12.24], [0.274, 1.742, 6.258], [7.964, 2.978, 11.398], [7.765, 8.321, 12.116], [6.728, 1.001, 6.755], [0.624, 3.317, 6.502], [3.986, 9.659, 13.672], [7.823, 6.933, 9.977], [10.16, 2.091, 12.894], [6.477, 1.127, 8.383], [5.667, 0.302, 9.527], [1.072, 4.829, 12.372], [3.922, 8.171, 12.956], [5.584, 2.933, 12.427], [6.797, 8.0, 7.772], [0.765, 3.452, 9.648], [1.538, 8.068, 6.184], [9.853, 0.628, 8.452], [2.889, 5.972, 6.513], [6.051, 10.086, 6.331], [3.014, 6.837, 13.313], [0.635, 1.872, 10.144], [4.785, 4.361, 5.608], [4.345, 0.504, 12.822], [2.214, 4.023, 10.209], [4.438, 1.874, 11.947], [0.047, 0.34, 9.866], [9.567, 6.902, 5.964], [10.208, 4.55, 10.245], [7.96, 9.873, 11.534], [7.898, 6.75, 11.572], [9.976, 4.324, 5.932], [4.895, 9.647, 8.652], [7.15, 6.618, 8.565], [6.222, 2.207, 5.771], [1.505, 7.434, 13.531], [1.021, 6.948, 10.595], [7.487, 4.775, 5.499], [0.604, 3.731, 8.056], [3.409, 4.463, 6.491], [5.507, 8.925, 7.334], [6.265, 3.812, 6.057], [6.591, 3.862, 11.502], [2.518, 9.983, 14.3], [0.049, 7.833, 8.354], [5.902, 8.834, 18.526], [2.859, 7.511, 6.952], [9.382, 6.313, 12.035], [9.984, 9.557, 6.353], [6.732, 10.082, 10.502], [9.77, 0.587, 6.845], [9.334, 2.5, 22.346], [2.342, 7.75, 22.353], [7.585, 9.164, 22.832], [4.085, 0.104, 24.361], [0.84, 1.144, 19.945], [0.864, 8.781, 14.917], [2.414, 2.425, 20.207], [5.836, 1.251, 23.934], [3.269, 1.734, 18.192], [8.722, 2.313, 16.357], [4.09, 7.796, 24.312], [7.581, -0.258, 19.067], [1.971, 7.867, 16.35], [2.338, 5.029, 22.544], [7.588, 5.355, 24.356], [7.349, 4.787, 17.041], [7.586, 3.914, 22.83], [2.337, 2.501, 22.349], [7.588, 3.607, 20.702], [5.84, 2.498, 22.348], [4.086, 9.163, 22.835], [7.655, 6.37, 20.472], [9.336, 7.748, 22.35], [7.463, 4.866, 19.035], [0.588, 5.355, 24.358], [5.835, -0.223, 22.546], [7.587, 0.106, 24.356], [9.282, 3.678, 18.8], [10.905, 4.852, 18.815], [9.296, 8.868, 18.753], [9.336, 1.252, 23.932], [4.088, 2.546, 24.306], [0.893, 5.246, 16.857], [2.339, 6.5, 23.936], [2.337, -0.222, 22.545], [0.586, 0.106, 24.359], [4.088, 5.353, 24.357], [4.114, 3.666, 20.728], [7.535, 8.897, 20.654], [4.031, 6.4, 20.58], [0.587, 9.165, 22.834], [4.087, 3.914, 22.83], [9.323, 7.493, 20.21], [0.518, 8.885, 20.656], [5.835, 2.226, 20.304], [4.178, 4.954, 19.091], [3.761, 4.433, 16.968], [0.508, 3.6, 20.706], [4.005, 1.128, 20.516], [5.838, 6.501, 23.932], [2.337, 1.251, 23.934], [0.586, 7.796, 24.31], [5.833, 7.53, 20.221], [4.181, 8.912, 20.581], [7.642, 1.119, 20.573], [9.337, -0.225, 22.544], [2.427, 7.662, 20.167], [5.835, 7.749, 22.347], [4.14, -0.184, 18.905], [5.919, 0.865, 18.819], [5.838, 5.026, 22.542], [7.509, -0.279, 16.78], [7.584, 7.797, 24.306], [0.512, -0.347, 17.047], [7.587, 2.548, 24.308], [2.245, 4.055, 19.007], [0.584, 2.548, 24.305], [0.586, 3.916, 22.831], [9.337, 6.501, 23.935], [9.338, 5.028, 22.544], [0.641, 6.44, 20.027], [9.359, 2.276, 20.238], [1.14, 1.313, 13.942], [9.721, 7.661, 15.679], [5.819, 6.136, 18.78], [2.69, 2.255, 15.296], [4.437, -0.319, 16.921], [2.987, 6.587, 18.34], [7.529, 3.401, 15.618], [5.319, 9.437, 14.652], [7.778, 2.803, 13.892], [7.903, 0.558, 12.644], [6.0, 9.223, 16.394], [9.103, 6.223, 18.281], [2.494, 6.135, 16.501], [9.332, 0.469, 16.147], [6.868, 7.479, 16.222], [9.285, 0.84, 18.716], [10.884, -0.446, 18.845], [10.36, -0.076, 14.589], [8.476, 5.162, 14.977], [5.774, 3.602, 18.838], [3.917, 2.572, 16.552], [5.724, 2.621, 15.918], [2.272, 9.323, 18.915], [3.387, 6.154, 14.791], [8.472, 6.455, 16.298]]}, "run_times": ["melt and quench of 2 cells with the learned potential PET-MAD, 64 runs (169 atoms): 2,224 to 4,476 s each on 4 vCPUs (AMD EPYC, Intel Xeon).", "r²SCAN relaxation, 128 runs (169 atoms): 119 to 1,225 s each on 16 vCPUs (AMD EPYC, Intel Xeon).", "HSE06 single point, 4 runs (169 atoms): 440 to 830 s each on 16 vCPUs (AMD EPYC, Intel Xeon)."]}